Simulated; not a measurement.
{"formula": "LaHfTaO6", "space_group": "P-31c", "property": "relaxed structure and formation energy", "method": {"name": "r²SCAN", "program": "dft", "known_error": "On oxides and halides in our tests, it missed measured formation enthalpies by 0.07 eV per atom and volumes by 1% on average. Its competing phases and elements may have used any of our builds. Put on one zero, their energies agreed within 0.13 meV per atom in nine of ten, but about one magnetic run in fifty ended in another state."}, "notes": ["A learned potential took the relaxation's first steps, and DFT finished it. No distortion of lower symmetry was looked for, except any that an order of spins or orbitals brings, so the crystal may be unstable against one.", "The values with spin–orbit coupling rest on a further run, with no atom moved. All the others leave it out.", "The hull is built from a list of measured and predicted phases of these elements, in the same method. Most of those were relaxed by a learned potential and then loosely by DFT, which in a few left the potential's cell as it was.", "In our tests the cohesive energies of 22 transition metals missed by 0.4 eV per atom on average, and a compound carries its elements' errors in proportion.", "Our list of phases has no other structure of this formula, so none was compared.", "In a wide-gap oxide of Ti, V, Nb, Ta, Mo or W, the gap in r²SCAN is typically 0 to 15% below the measured edge of absorption, by our tests."], "values": {"formation_energy_eV_per_atom": -3.566, "energy_above_hull_meV_per_atom": 49, "cohesive_energy_eV_per_atom": 7.49, "band_gap_eV": 4.87, "gap_is_direct": false, "least_direct_gap_eV": 4.94, "density_g_per_cm3": 7.65, "volume_Å3_per_atom": 14.33, "magnetic_order": "none", "formation_energy_with_spin_orbit_eV_per_atom": -3.564, "band_gap_with_spin_orbit_eV": 4.81, "least_direct_gap_with_spin_orbit_eV": 4.89, "dimensions_of_bonding": 3, "is_polar": false, "nearest_neighbours_Å": {"Ta–O": 1.99, "Hf–O": 2.08, "La–O": 2.47}, "neighbours": {"La": "6 O at 2.47 Å [LaO₆ octahedron]", "Hf": "6 O at 2.08 Å [HfO₆ octahedron, angles 78 to 95°]", "Ta": "6 O at 1.99 Å [TaO₆ octahedron, angles 82 to 93°]", "O": "1 Ta at 1.99 Å, 1 Hf at 2.08 Å (Ta–O–Hf 100°) and 1 La at 2.47 Å"}, "shortest_distances_of_other_pairs_Å": {"Hf–Ta": 3.11}, "lowest_mixture_of_other_formulas": [{"formula": "LaTaO4", "space_group": "P2_1/c", "share_of_atoms": 0.667, "formation_energy_eV_per_atom": -3.521, "structure_is_from": "the Materials Project"}, {"formula": "HfO2", "space_group": "P2_1/c", "share_of_atoms": 0.333, "formation_energy_eV_per_atom": -3.802, "structure_is_from": "the Materials Project"}], "energy_above_that_mixture_meV_per_atom": 49}, "structure": {"cell": {"a": 5.393, "c": 10.236}, "sites": [["La", "2b", 0, 0, 0], ["Hf", "2c", "1/3", "2/3", 0.25], ["Ta", "2d", "2/3", "1/3", 0.25], ["O", "12i", 0.0122, 0.3745, 0.6424]], "relaxed_in": "r²SCAN", "before_relaxation": {"source": "a calculated one from the Alexandria database", "space_group": "P-31c", "cell": {"a": 5.419, "c": 10.29}, "sites": [["La", "2b", 0, 0, 0], ["Hf", "2c", "1/3", "2/3", 0.25], ["Ta", "2d", "2/3", "1/3", 0.25], ["O", "12i", 0.0109, 0.3724, 0.6424]]}}, "notes_on_the_results": {"notes": ["Through its 6 O, La shares corners with 6 Hf and 6 Ta. Through its 6 O, Hf shares edges with 3 Ta, and corners with 6 La. Through its 6 O, Ta shares edges with 3 Hf, and corners with 6 La.", "The formation energy is relative to double hcp La, hcp Hf, bcc Ta and O₂ molecules.", "No moments survive from a start with parallel spins.", "The band gap is indirect, from M to a point near k = (0.66, −0.33, 0.09). The least direct gap lies at M. Here k is in the reciprocal axes of the conventional cell."]}, "run_times": {"relaxation_and_ground_state": ["The learned potential PET-MAD, first guess at the structure, which DFT may not use (18 atoms): 13 s on 4 vCPUs (AMD EPYC).", "r²SCAN single point, 3 runs (18 atoms): from 8 s (32 k-points) to 18 s (196 k-points) on 4 vCPUs (AMD EPYC), summing to 40 s.", "r²SCAN relaxation (18 atoms, 48 k-points, 5 steps): 13 s on 4 vCPUs (AMD EPYC).", "r²SCAN single point with band energies, 3 runs (18 atoms, 48 k-points): from 10 s (bands at 21 k-points) to 16 s (bands at 37 k-points) on 4 vCPUs (AMD EPYC), summing to 40 s.", "r²SCAN+SOC single point with band energies (18 atoms, 32 k-points, bands at 9 k-points): 13 s on 16 vCPUs (AMD EPYC).", "Together these used 11 vCPU-minutes."]}}